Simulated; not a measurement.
{"formula": "RbK2Rh3F12", "space_group": "R-3m", "property": "relaxed structure and formation energy", "method": {"name": "r²SCAN", "program": "dft", "known_error": "On oxides and halides in our tests, it missed measured formation enthalpies by 0.07 eV per atom and volumes by 1% on average. Its competing phases and elements may have used any of our builds. Put on one zero, their energies agreed within 0.13 meV per atom in nine of ten, but about one magnetic run in fifty ended in another state."}, "notes": ["A learned potential took the relaxation's first steps, and DFT finished it. No distortion of lower symmetry was looked for, except any that an order of spins or orbitals brings, so the crystal may be unstable against one.", "The hull is built from a list of measured and predicted phases of these elements, in the same method. Most of those were relaxed by a learned potential and then loosely by DFT, which in a few left the potential's cell as it was.", "In our tests the cohesive energies of 22 transition metals missed by 0.4 eV per atom on average, and a compound carries its elements' errors in proportion.", "A label such as F1 counts that element's sites, in the structure's order.", "The formation energy is relative to bcc Rb, bcc K, fcc Rh and F₂ molecules.", "Our list of phases has no other structure of this formula, so none was compared.", "In our tests on compounds of Rh, Ir, Pd, Pt or Au with oxygen or a halogen, the gap in r²SCAN was typically 30 to 50% narrower than HSE06's, which may itself be too wide."], "values": {"formation_energy_eV_per_atom": -2.249, "energy_above_hull_meV_per_atom": 26, "cohesive_energy_eV_per_atom": 3.88, "band_gap_eV": 1.5, "gap_is_direct": false, "least_direct_gap_eV": 1.51, "density_g_per_cm3": 4.07, "volume_Å3_per_atom": 15.87, "magnetic_order": "none", "dimensions_of_bonding": 3, "is_polar": false, "nearest_neighbours_Å": {"Rh–F": 1.96, "K–F": 2.56, "Rb–F": 2.76}, "neighbours": {"Rb": "12 F (6 at 2.76 and 6 at 3.15 Å)", "K": "6 F (3 at 2.56 and 3 at 3.15 Å) [distorted KF₆ trigonal prism; 9 more F at 3.71 to 3.72 Å]", "Rh": "6 F (2 at 1.96 and 4 at 2.00 Å) [RhF₆ octahedron, angles 83 to 97°]", "F1": "2 Rh at 2.00 Å (133° apart), 1 K at 3.15 Å and 1 Rb at 3.15 Å", "F2": "1 Rh at 1.96 Å, 1 K at 2.56 Å and 1 Rb at 2.76 Å"}, "shortest_distances_of_other_pairs_Å": {"Rh–Rh": 3.67, "Rb–Rh": 3.73}, "lowest_mixture_of_other_formulas": [{"formula": "K5Rh3F14", "space_group": "P4/mnc", "share_of_atoms": 0.489, "formation_energy_eV_per_atom": -2.445, "structure_is_by_analogy": true}, {"formula": "RhF3", "space_group": "R-3c", "share_of_atoms": 0.289, "formation_energy_eV_per_atom": -1.811, "structure_is_from": "the Materials Project"}, {"formula": "Rb2RhF5", "space_group": "P2_12_12_1", "share_of_atoms": 0.222, "formation_energy_eV_per_atom": -2.502, "structure_is_by_analogy": true}], "energy_above_that_mixture_meV_per_atom": 26}, "structure": {"cell": {"a": 7.332, "c": 18.406}, "sites": [["Rb", "3a", 0, 0, 0], ["K", "6c", 0, 0, 0.3737], ["Rh", "9d", 0.5, 0, 0.5], ["F", "18h", 0.1357, 0.8643, 0.1435], ["F", "18h", 0.1359, 0.8641, 0.7292]], "relaxed_in": "r²SCAN", "before_relaxation": {"source": "a calculated one from the Alexandria database", "space_group": "R-3m", "cell": {"a": 7.469, "c": 18.868}, "sites": [["Rb", "3a", 0, 0, 0], ["K", "6c", 0, 0, 0.3697], ["Rh", "9d", 0.5, 0, 0.5], ["F", "18h", 0.1355, 0.8645, 0.1447], ["F", "18h", 0.1382, 0.8618, 0.7296]]}}, "notes_on_the_results": {"notes": ["Through its 6 F, Rh shares corners with 4 Rh (Rh–F–Rh 133°). That count leaves out Rb and K.", "No moments survive from a start with parallel spins.", "The band gap is indirect, from the zone-boundary point k = (0, 0, 1.5) to Γ. The least direct gap lies at the zone-boundary point k = (0, 0, 1.5). Here k is in the reciprocal axes of the conventional cell."]}, "run_times": {"relaxation_and_ground_state": ["The learned potential PET-MAD, first guess at the structure, which DFT may not use (18 atoms): 12 s on 4 vCPUs (Intel Xeon).", "r²SCAN single point, 2 runs (18 atoms): 14 s (3×3×3 k-mesh, spin-polarised) and 17 s (5×5×5 k-mesh) on 4 vCPUs (Intel Xeon).", "r²SCAN relaxation (18 atoms, 3×3×3 k-mesh, 4 steps): 10 s on 4 vCPUs (Intel Xeon).", "r²SCAN single point with band energies, 2 runs (18 atoms, 50 k-points): 11 s (bands at 6 k-points) and 18 s (bands at 33 k-points) on 4 vCPUs (Intel Xeon).", "Together these used 5.5 vCPU-minutes."]}}